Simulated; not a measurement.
{"series": "Sc on In in InP", "what_changes": "the dopant's concentration, and with it the shape of its ordered array", "about": "These values are gathered from the members' own records, and the series may have further members that aren't given here. A pair of members is compared in the methods that have both. The methods disagree on it if two put it in opposite orders, each by more than any stated margin, and it's otherwise too close to tell if one is within that margin. Signs are counted likewise. A percentage is null where the mean size is within the margin. Agreement between methods doesn't show that they're right.", "quantities": [{"quantity": "free electrons for each dopant, with holes negative", "methods_and_checks": ["Plane-wave PAW calculations in VASP 6.6.1 (our patched build) of ordered supercells with the undoped lattice, on r²SCAN's structures (with rVV10 in a layered host), with no spin–orbit coupling. Our own script unfolds their bands onto the host's."], "members": [{"member": "1.56% of the In sites (3.1×10²⁰ cm⁻³)", "r²SCAN": 0.0, "TASK": 0.0, "LAK": 0.0}, {"member": "3.12% of the In sites (6.1×10²⁰ cm⁻³)", "HSE06": 0.0, "r²SCAN": 0.0, "TASK": 0.0, "LAK": 0.0}, {"member": "6.25% of the In sites (1.2×10²¹ cm⁻³)", "HSE06": 0.0, "r²SCAN": 0.0, "TASK": 0.0, "LAK": 0.0}], "agreement": {"margin": 0.15, "all methods": {"on_each_member's_sign": {"agree": 0, "disagree": 0, "too_close_to_tell": 3}, "on_each_pair's_order": {"agree": 0, "disagree": 0, "too_close_to_tell": 3}}, "TASK against r²SCAN": {"on_each_member's_sign": {"agree": 0, "disagree": 0, "too_close_to_tell": 3}, "on_each_pair's_order": {"agree": 0, "disagree": 0, "too_close_to_tell": 3}, "mean_difference": 0.0, "mean_absolute_difference_as_percent_of_the_mean_size": null, "mean_absolute_difference_in_changes_between_members_as_percent_of_their_mean_size": null}, "LAK against r²SCAN": {"on_each_member's_sign": {"agree": 0, "disagree": 0, "too_close_to_tell": 3}, "on_each_pair's_order": {"agree": 0, "disagree": 0, "too_close_to_tell": 3}, "mean_difference": 0.0, "mean_absolute_difference_as_percent_of_the_mean_size": null, "mean_absolute_difference_in_changes_between_members_as_percent_of_their_mean_size": null}, "HSE06 against r²SCAN": {"on_each_member's_sign": {"agree": 0, "disagree": 0, "too_close_to_tell": 2}, "on_each_pair's_order": {"agree": 0, "disagree": 0, "too_close_to_tell": 1}, "mean_difference": 0.0, "mean_absolute_difference_as_percent_of_the_mean_size": null, "mean_absolute_difference_in_changes_between_members_as_percent_of_their_mean_size": null}}}, {"quantity": "the gap between the cell's own filled and empty bands, at the undoped lattice, in eV", "methods_and_checks": ["Plane-wave PAW calculations in VASP 6.6.1 (our patched build) of ordered supercells with the undoped lattice, on r²SCAN's structures (with rVV10 in a layered host), with no spin–orbit coupling. Our own script unfolds their bands onto the host's. It's over the k-points that were run, and counts the dopant's own bands. It's negative where they overlap, and isn't given where the carriers are clearly free or a band is partly filled. "], "members": [{"member": "1.56% of the In sites (3.1×10²⁰ cm⁻³)", "r²SCAN": 1.14, "TASK": 1.875, "LAK": 1.657}, {"member": "3.12% of the In sites (6.1×10²⁰ cm⁻³)", "HSE06": 1.525, "r²SCAN": 1.209, "TASK": 1.942, "LAK": 1.721}, {"member": "6.25% of the In sites (1.2×10²¹ cm⁻³)", "HSE06": 1.679, "r²SCAN": 1.367, "TASK": 2.105, "LAK": 1.865}], "agreement": {"margin": 0.01, "all methods": {"on_each_member's_sign": {"agree": 3, "disagree": 0}, "on_each_pair's_order": {"agree": 3, "disagree": 0}}, "TASK against r²SCAN": {"on_each_member's_sign": {"agree": 3, "disagree": 0}, "on_each_pair's_order": {"agree": 3, "disagree": 0}, "mean_difference": 0.735, "mean_absolute_difference_as_percent_of_the_mean_size": 59.4, "mean_absolute_difference_in_changes_between_members_as_percent_of_their_mean_size": 2.2}, "LAK against r²SCAN": {"on_each_member's_sign": {"agree": 3, "disagree": 0}, "on_each_pair's_order": {"agree": 3, "disagree": 0}, "mean_difference": 0.509, "mean_absolute_difference_as_percent_of_the_mean_size": 41.1, "mean_absolute_difference_in_changes_between_members_as_percent_of_their_mean_size": 8.4}, "HSE06 against r²SCAN": {"on_each_member's_sign": {"agree": 2, "disagree": 0}, "on_each_pair's_order": {"agree": 1, "disagree": 0}, "mean_difference": 0.314, "mean_absolute_difference_as_percent_of_the_mean_size": 24.4, "mean_absolute_difference_in_changes_between_members_as_percent_of_their_mean_size": 2.5}}}, {"quantity": "the change in the gap between the host's band edges, at the undoped lattice, in eV", "methods_and_checks": ["Plane-wave PAW calculations in VASP 6.6.1 (our patched build) of ordered supercells with the undoped lattice, on r²SCAN's structures (with rVV10 in a layered host), with no spin–orbit coupling. Our own script unfolds their bands onto the host's. None of these functionals has the carriers' dynamical screening, which narrows a real doped crystal's gap, and only the hybrid has part of their exchange. The gap's narrowing by carriers missed our check: for Si in β-Ga₂O₃ and Zn in GaAs, HSE06 gave only about 12% of that inferred from measurements, and the meta-GGAs about 5%. For 11 isovalent dopants in tetrahedral hosts and In₂O₃, HSE06's change of gap, with the lattice free, always had the measured sign, and a median error of 0.02 eV, or 18% (15 to 34% in the meta-GGAs). It missed our check on the differences between one host's dopants. The array's shape matters. For 147 dopants in two shapes of cell, scaled to one concentration, r²SCAN's change of gap differed by a median of 0.012 eV (28% of it), and for one in ten by over 0.04 eV, or more than its own size. The edges are the host's own, at Γ and at Γ, and each is the mean of any states that the dopant splits, at one k-point of the cell. Its own states, a split-off one or another valley may lie further into the gap."], "members": [{"member": "1.56% of the In sites (3.1×10²⁰ cm⁻³)", "r²SCAN": 0.063, "TASK": 0.061, "LAK": 0.058}, {"member": "3.12% of the In sites (6.1×10²⁰ cm⁻³)", "HSE06": 0.133, "r²SCAN": 0.133, "TASK": 0.128, "LAK": 0.122}, {"member": "6.25% of the In sites (1.2×10²¹ cm⁻³)", "HSE06": 0.29, "r²SCAN": 0.291, "TASK": 0.29, "LAK": 0.267}], "agreement": {"margin": 0.01, "all methods": {"on_each_member's_sign": {"agree": 3, "disagree": 0}, "on_each_pair's_order": {"agree": 3, "disagree": 0}}, "TASK against r²SCAN": {"on_each_member's_sign": {"agree": 3, "disagree": 0}, "on_each_pair's_order": {"agree": 3, "disagree": 0}, "mean_difference": -0.00267, "mean_absolute_difference_as_percent_of_the_mean_size": 1.6, "mean_absolute_difference_in_changes_between_members_as_percent_of_their_mean_size": 1.8}, "LAK against r²SCAN": {"on_each_member's_sign": {"agree": 3, "disagree": 0}, "on_each_pair's_order": {"agree": 3, "disagree": 0}, "mean_difference": -0.0133, "mean_absolute_difference_as_percent_of_the_mean_size": 8.2, "mean_absolute_difference_in_changes_between_members_as_percent_of_their_mean_size": 8.3}, "HSE06 against r²SCAN": {"on_each_member's_sign": {"agree": 2, "disagree": 0}, "on_each_pair's_order": {"agree": 1, "disagree": 0}, "mean_difference": -0.0005, "mean_absolute_difference_as_percent_of_the_mean_size": 0.2, "mean_absolute_difference_in_changes_between_members_as_percent_of_their_mean_size": 0.6}}}, {"quantity": "the change in the gap once the lattice is free, in eV", "methods_and_checks": ["Plane-wave PAW calculations in VASP 6.6.1 (our patched build) of ordered supercells with the undoped lattice, on r²SCAN's structures (with rVV10 in a layered host), with no spin–orbit coupling. Our own script unfolds their bands onto the host's. None of these functionals has the carriers' dynamical screening, which narrows a real doped crystal's gap, and only the hybrid has part of their exchange. The gap's narrowing by carriers missed our check: for Si in β-Ga₂O₃ and Zn in GaAs, HSE06 gave only about 12% of that inferred from measurements, and the meta-GGAs about 5%. For 11 isovalent dopants in tetrahedral hosts and In₂O₃, HSE06's change of gap, with the lattice free, always had the measured sign, and a median error of 0.02 eV, or 18% (15 to 34% in the meta-GGAs). It missed our check on the differences between one host's dopants. The array's shape matters. For 147 dopants in two shapes of cell, scaled to one concentration, r²SCAN's change of gap differed by a median of 0.012 eV (28% of it), and for one in ten by over 0.04 eV, or more than its own size. The edges are the host's own, at Γ and at Γ, and each is the mean of any states that the dopant splits, at one k-point of the cell. Its own states, a split-off one or another valley may lie further into the gap. To that is added the undoped host's change of gap, in r²SCAN, under the strain that would free the doped cell."], "members": [{"member": "1.56% of the In sites (3.1×10²⁰ cm⁻³)", "r²SCAN": 0.061, "TASK": 0.059, "LAK": 0.056}, {"member": "3.12% of the In sites (6.1×10²⁰ cm⁻³)", "HSE06": 0.129, "r²SCAN": 0.129, "TASK": 0.124, "LAK": 0.118}, {"member": "6.25% of the In sites (1.2×10²¹ cm⁻³)", "HSE06": 0.282, "r²SCAN": 0.283, "TASK": 0.282, "LAK": 0.259}], "agreement": {"margin": 0.01, "all methods": {"on_each_member's_sign": {"agree": 3, "disagree": 0}, "on_each_pair's_order": {"agree": 3, "disagree": 0}}, "TASK against r²SCAN": {"on_each_member's_sign": {"agree": 3, "disagree": 0}, "on_each_pair's_order": {"agree": 3, "disagree": 0}, "mean_difference": -0.00267, "mean_absolute_difference_as_percent_of_the_mean_size": 1.7, "mean_absolute_difference_in_changes_between_members_as_percent_of_their_mean_size": 1.8}, "LAK against r²SCAN": {"on_each_member's_sign": {"agree": 3, "disagree": 0}, "on_each_pair's_order": {"agree": 3, "disagree": 0}, "mean_difference": -0.0133, "mean_absolute_difference_as_percent_of_the_mean_size": 8.5, "mean_absolute_difference_in_changes_between_members_as_percent_of_their_mean_size": 8.6}, "HSE06 against r²SCAN": {"on_each_member's_sign": {"agree": 2, "disagree": 0}, "on_each_pair's_order": {"agree": 1, "disagree": 0}, "mean_difference": -0.0005, "mean_absolute_difference_as_percent_of_the_mean_size": 0.2, "mean_absolute_difference_in_changes_between_members_as_percent_of_their_mean_size": 0.6}}}, {"quantity": "the lattice's mean linear strain over the dopants' density, in Å³", "methods_and_checks": ["r²SCAN in VASP 6.6.1 (our patched build): the stress of an ordered supercell, relaxed at the undoped lattice, over the host's stiffness. Against measured lattices, for 17 dopants in Si, Ge, diamond, GaAs, GaSb and two oxides, the median error in the strain over the dopants' density was 0.25 Å³, or 9%, with every sign right, which passed our check. In those oxides, Nb's in SrTiO₃ was 1% too large, and Sn's in In₂O₃ 37% too small. It has no layered host."], "members": [{"member": "1.56% of the In sites (3.1×10²⁰ cm⁻³)", "r²SCAN": 0.42}, {"member": "3.12% of the In sites (6.1×10²⁰ cm⁻³)", "r²SCAN": 0.36}, {"member": "6.25% of the In sites (1.2×10²¹ cm⁻³)", "r²SCAN": 0.38}]}]}